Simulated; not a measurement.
{"formula": "GaAs", "space_group": "F-43m", "property": "relaxed structure and ground state", "method": {"name": "OFR2", "program": "VASP 6.6.1", "in_general": "The crystal is relaxed with density functional theory in VASP, a plane-wave PAW code, using OFR2, a meta-GGA functional that takes the density's Laplacian in place of the orbitals' kinetic energy, with spin. DFT starts from a learned potential's guess (PET-MAD or PET-OMat) where that lies near the starting structure, and from the starting structure too where the guess goes far. A few collinear magnetic orders are tried wherever a moment survives, and the relaxation keeps the starting symmetry unless such an order lowers it. All this is at 0 K, for perfectly ordered crystals, without zero-point energy, spin–orbit coupling, a Hubbard U or long-range dispersion forces. VASP gives the energies, forces and stresses, and our own optimiser moves the atoms and the cell, with the stress corrected for the finite cutoff. In our tests 14 of 17 magnets with up to four atoms gave a result, for 4 to 38 core-hours each, and most larger ones hadn't after three hours on 16 CPUs. Its stress missed its energy's slope by enough to move the volumes of elemental H, Mn and Fe by 4 to 5%, and its forces on Zr were noisy by up to 0.08 eV/Å. Two elements that it doesn't take here converged in it to energies that seem too low by over 0.1 eV per atom, and a compound could do the same.", "caveats": ["In our tests this functional took one or more elements, which it isn't run on, to energies that seem too low by over 0.1 eV per atom. A compound could do the same."]}, "structure": {"cell": {"a": 5.647}, "sites": [["Ga", "4a", 0, 0, 0], ["As", "4c", 0.25, 0.25, 0.25]], "relaxed_in": "OFR2", "starting_structure": "a measured one from the Crystallography Open Database", "before_relaxation": {"space_group": "F-43m", "cell": {"a": 5.654}, "sites": [["Ga", "4a", 0, 0, 0], ["As", "4c", 0.25, 0.25, 0.25]]}}, "values": {"volume_Å3_per_atom": 22.51, "density_g_per_cm3": 5.34, "formation_energy_eV_per_atom": -0.395, "band_gap_eV": 0.73, "least_direct_gap_eV": 0.73, "magnetic_order": "none"}, "measured": ["Measured at an unlisted temperature: a = 5.654 Å (Wyckoff, Crystal Structures, volume 1, 1963; COD 9008845). The relaxed volume is 0.4% smaller."], "notes_on_the_results": {"notes": ["Relaxed GaAs: space group F-43m, 2 atoms in the primitive cell, 22.51 Å³ per atom, 5.34 g/cm³", "Neighbours: Ga has 4 As at 2.45 Å [GaAs₄ tetrahedron]. As has 4 Ga at 2.45 Å. The shortest Ga–Ga distance is 3.99 Å.", "Formation energy: −0.395 eV per atom, from α-Ga (space group Cmce) and grey As (space group R-3m).", "Magnetism: no moments survive from a start with parallel spins.", "Band gap (OFR2): 0.73 eV, direct, at Γ."]}, "run_times": {"this_calculation": ["VASP, OFR2 single point, 2 runs (2 atoms): 34 s (432 k-points) and 38 s (5×5×5 k-mesh, spin-polarised, light settings) on 4 vCPUs (Intel Xeon).", "The learned potential PET-OMat, finite-difference Hessian to precondition DFT's relaxation (2 atoms): 9 s on 4 vCPUs (AMD EPYC).", "VASP, OFR2 relaxation (2 atoms, 6×6×6 k-mesh, 3 steps): 72 s on 4 vCPUs (Intel Xeon).", "VASP, OFR2 single point with band energies (2 atoms, 432 k-points, bands at 128 k-points): 97 s on 4 vCPUs (Intel Xeon).", "Together these used 17 vCPU-minutes."]}}